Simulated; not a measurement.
{"formula": "Cu2AuAsS4", "space_group": "I-42m", "property": "Bader charges", "method": {"name": "r²SCAN, with Bader's analysis of the density", "program": "our DFT code", "known_error": "In our tests on over 100 crystals, our DFT code's and VASP's mean charges of an element differed by 0.01 e in the median, and by about 0.3 e at most, in perchlorates, where our DFT code's match a calculation with all the electrons."}, "notes": ["A Bader charge is not an oxidation state: in a salt it's usually smaller, and in an alloy it also counts how the atoms share the space.", "Our own script averages the atoms' charges, and gives any maximum of the density on a bond between two like atoms of a non-metal or metalloid to those atoms.", "Electrons between the atoms, as in an electride, count as an atom's unless the density has a maximum there.", "The values leave out spin–orbit coupling.", "The remaining notes are on the crystal's structure and ground state.", "r²SCAN puts Cu's and Ag's filled d levels too high, so such a compound's gap is typically 0.6 to 1.1 eV too narrow, and can close."], "values": {"mean_charges_e": {"Cu": 0.57, "Au": 0.21, "As": 1.02, "S": -0.59}, "mean_basin_volumes_Å3": {"Cu": 13.4, "Au": 23.7, "As": 15.7, "S": 22.0}}, "structure": {"cell": {"a": 5.463, "c": 10.349}, "sites": [["Cu", "4d", 0, 0.5, 0.25], ["Au", "2a", 0, 0, 0], ["As", "2b", 0, 0, 0.5], ["S", "8i", 0.2312, 0.2312, 0.3675]], "relaxed_in": "r²SCAN", "starting_structure": "a calculated one from the Alexandria database"}, "ground_state": {"method": "r²SCAN", "program": "our DFT code", "energy_above_hull_meV_per_atom": 103, "magnetic_order": "none"}, "run_times": {"this_property": ["Our DFT code, r²SCAN single point with Bader charges (8 atoms, 600 k-points): 22 s on 4 vCPUs (AMD EPYC)."]}}